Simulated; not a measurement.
{"material": "amorphous SiO₂/largely crystalline HfO₂ with an oxide layer of Ta, at 10.9×10¹⁴ cations/cm²", "family": "thinner and thicker dipole layers between amorphous silica and largely crystalline hafnia", "design": {"dopant": "Ta", "codopant": null, "share": 50, "cations": 12}, "added_cations_1e14_per_cm2": {"Ta": 10.88}, "method": "Learned potentials made this structure. NEP89 quenched the two films, and PET-MAD relaxed them, and then, with every mass set to 25 u, melted the middle of the stack at 5000 K, held it at 3200 K for 4.5 ps, cooled it to 1400 K in 9 ps and then to 100 K, and relaxed it. r²SCAN at 500 eV (PAW, Γ point, dipole correction) then relaxed it for up to 12 steps, towards 0.12 eV/Å. Atoms tagged 0 stayed where the potentials put them, and those tagged 2 moved as one body. The undoped stacks' and crystalline oxides' values were calculated beforehand in the DFT code, with the same PAW files. A threshold shift is the vacuum step of a blank, which is the same stack with a layer of HfO₂, less this stack's. The blank's layer has as many cations as this one. What HSE06 adds to the blank is taken from a blank with eight. No cell was tested for whether bonds still join the silica to the hafnia.", "check_against_measurements": "At this dose the method failed its check. With La, Al and Y, mean shifts from the blank were 0.37 V off, where predicting no shift gives 0.29, though the three came out in the measured order. From the stack with no layer, which wasn't the check's zero, they were 0.20 V off. The measured values were interpolated or scaled from other doses, and the other elements and quantities are unchecked at this one. Measured with Ta alone, in other stacks: about +0.1 V from a cap of unknown dose (Sato et al., VLSI Symposium 2008).", "limits": "There is no silicon channel, gate metal or fixed charge, and the layer was put at the interface by hand. The potentials have no explicit long-range electrostatics. PET-MAD's energies favour large dipoles more than r²SCAN's do, so it probably exaggerates differences between layers. The slab's free faces can set its gap. The melt's height is fixed by an assumed volume for each oxide, which the added thickness mostly repeats.", "note": "This is one small glass. Its step scatters from glass to glass by 0.6 to 1.2 V, depending on the layer, so only the mean of many is a prediction. A state's shares are as the DFT code divides it among the atoms, and another division would give other shares.", "zero_of_the_shifts": "The blank only adds HfO₂ to HfO₂, which should shift nothing, yet its vacuum step lies 0.41 ± 0.05 V from that of the stack with no layer, for an unknown cause. So the zero of these shifts is unsure by about that much, and those from the blank were mostly more negative than the measured ones. This layer's mean shift is negative from the blank and positive from the stack with no layer, so the calculation doesn't show which way it moves a threshold.", "threshold_shift_of_all_cells_V": {"mean": -0.365, "standard_error": 0.061, "cells": 128, "mean_from_the_stack_with_no_layer": 0.045}, "r2SCAN": {"vacuum_step_hafnia_less_silica_eV": -1.853, "slab_gap_eV": 3.784, "highest_filled_state_shares": {"O": 0.96, "Si": 0.0, "Hf": 0.01, "Ta": 0.03}, "lowest_empty_state_shares": {"O": 0.39, "Si": 0.0, "Hf": 0.45, "Ta": 0.16}, "threshold_shift_V": 0.007, "largest_force_left_eV_per_angstrom": 0.152, "dopants": {"Ta": {"effective_coordination_number": 4.74, "oxygen_bond_angstrom": 1.93, "share_of_its_oxygens_on_Si": 0.1, "share_of_its_oxygens_on_Hf": 0.74}}, "Si_O_Si_bridges": 45, "oxygens_on_one_Si": 6, "O_O_bonds": 0}, "structure_from_the_learned_potentials": {"cell_angstrom": [10.5, 10.5, 31.0], "elements": "O O Si O O O O Si Si O O Si O O O Si O O Si Si Si O O Si O O O Si O O Si Si O O O O O Si Si O O O Si Si O O Si O O Si O O O O O O O O O Si O Si Si O O O O Si Si O O Si O Hf O Hf O Hf Hf O O Hf Hf O O O O Hf O O O O O O O Hf O Hf O Hf O Hf O O Hf O O Hf O O O Hf O Hf O O O O O Hf O O O Hf O O O O Hf Hf O Hf Hf Hf O O O Hf O O O O O Hf O Ta Ta O O Ta O Ta Ta O Ta O Ta O O O O O O Ta O O O O O O O O O O O O O Ta O O Ta O Ta O O Ta", "tags": "011101000101001110010010000011001100010010101110111010100001101011110111112211121121222211222112111112122111222222221111121112121221121222211222111111111111111111111111111111111111111111", "positions_angstrom": [[2.293, 9.936, 6.998], [7.824, 0.854, 9.886], [5.5, 8.845, 10.946], [2.688, 6.114, 9.919], [10.026, 10.475, 7.204], [1.376, 2.834, 16.099], [7.614, 9.796, 5.895], [3.198, 8.731, 6.404], [0.568, 2.601, 8.471], [2.238, 1.132, 14.019], [9.346, 1.275, 5.107], [8.928, 2.299, 13.535], [1.461, 1.271, 8.479], [9.196, 4.045, 5.238], [7.451, 1.884, 14.077], [6.665, 6.482, 9.509], [6.139, 8.642, 12.409], [6.15, 9.936, 8.05], [1.002, 10.329, 7.898], [6.545, 4.481, 11.578], [3.392, 6.002, 7.28], [3.493, 7.612, 7.557], [7.444, 5.323, 12.622], [0.441, 7.893, 5.604], [5.853, 1.203, 6.089], [0.282, 7.858, 7.245], [1.754, 5.787, 7.347], [6.083, 5.442, 6.546], [8.216, 6.237, 9.886], [5.47, 10.408, 10.449], [0.398, 6.431, 8.056], [9.341, 2.633, 6.027], [5.849, 5.481, 10.495], [3.382, 3.764, 10.798], [2.081, 8.043, 5.332], [0.166, 2.857, 6.929], [4.703, 9.292, 5.922], [2.833, 4.548, 9.508], [6.062, 10.117, 6.434], [10.09, 9.16, 5.022], [3.747, 4.456, 15.736], [6.029, 2.026, 8.549], [2.928, 7.071, 11.195], [9.2, 10.286, 5.798], [0.863, 9.5, 9.338], [1.478, 3.799, 9.062], [0.546, 9.043, 10.865], [9.614, 5.577, 7.46], [9.101, 1.96, 11.955], [3.734, 4.384, 12.26], [9.741, 2.572, 9.447], [6.267, 6.156, 7.989], [4.017, 8.226, 10.958], [4.55, 5.86, 6.079], [0.719, 3.207, 20.045], [10.116, 6.56, 5.092], [7.469, 5.895, 5.772], [5.995, 3.833, 6.55], [8.076, 2.392, 7.007], [6.356, 0.558, 9.244], [10.043, 1.377, 14.24], [9.087, 5.544, 5.883], [8.53, 2.208, 10.471], [3.85, 4.76, 8.25], [9.581, 8.3, 10.938], [9.86, 5.807, 11.971], [6.353, 8.011, 9.856], [9.543, 6.702, 10.663], [6.465, 2.39, 7.032], [7.403, 3.382, 10.738], [0.245, 6.441, 9.613], [8.937, 5.376, 13.25], [9.151, 9.211, 17.44], [0.466, 10.172, 17.565], [4.637, 0.52, 23.968], [8.129, 1.782, 25.547], [2.832, 3.024, 18.309], [8.403, 5.511, 21.866], [0.942, 6.544, 18.446], [6.375, 2.933, 25.976], [2.347, 0.281, 18.407], [5.749, 8.374, 14.298], [9.875, 4.367, 24.445], [7.443, 1.359, 19.74], [4.636, 5.77, 23.962], [9.882, 0.491, 25.921], [1.125, 0.525, 23.964], [4.631, 7.029, 25.544], [7.841, 0.912, 16.621], [5.645, 0.32, 17.607], [9.884, 8.182, 25.974], [8.132, 8.498, 24.161], [4.633, 8.496, 24.156], [4.24, 1.815, 16.012], [1.312, 8.373, 21.403], [4.629, 1.782, 25.547], [10.392, 1.492, 17.983], [4.583, 5.34, 21.814], [6.383, 9.626, 22.252], [2.242, 9.969, 20.316], [4.016, 8.842, 19.794], [1.126, 1.782, 25.546], [9.979, 4.201, 22.311], [1.126, 3.249, 24.154], [1.128, 7.033, 25.541], [3.392, 9.938, 22.163], [9.277, 3.883, 13.785], [7.469, 10.226, 18.248], [6.385, 0.491, 25.919], [4.628, 3.244, 24.152], [2.878, 5.74, 25.906], [9.881, 9.619, 24.448], [8.124, 5.775, 23.964], [2.877, 4.363, 24.442], [8.126, 3.248, 24.156], [1.12, 5.773, 23.961], [6.556, 8.309, 18.575], [3.406, 7.18, 22.198], [6.498, 4.78, 22.359], [4.076, 1.41, 18.213], [0.911, 0.743, 20.943], [2.879, 8.18, 25.972], [2.709, 4.825, 22.376], [4.3, 1.535, 22.065], [0.418, 4.784, 17.775], [6.379, 5.74, 25.92], [6.436, 1.808, 21.91], [6.379, 8.181, 25.978], [4.794, 8.515, 21.61], [6.384, 9.615, 24.45], [8.137, 0.524, 23.965], [9.778, 8.342, 20.785], [7.612, 6.559, 18.878], [6.377, 4.366, 24.446], [8.456, 9.777, 20.085], [9.876, 2.934, 25.974], [2.879, 0.49, 25.914], [8.13, 7.03, 25.548], [2.878, 2.931, 25.972], [10.04, 6.824, 22.187], [9.41, 9.67, 22.328], [1.131, 8.499, 24.15], [9.875, 5.741, 25.916], [2.882, 9.615, 24.447], [8.472, 6.548, 17.096], [0.667, 2.47, 21.712], [4.546, 7.519, 18.444], [3.892, 7.854, 14.539], [3.014, 6.504, 18.48], [1.016, 3.051, 18.073], [2.508, 2.276, 22.274], [5.462, 5.002, 16.087], [6.493, 3.004, 20.202], [7.875, 7.179, 20.919], [0.732, 10.411, 13.888], [5.573, 2.881, 18.651], [8.982, 7.872, 15.775], [5.951, 6.272, 14.88], [1.642, 8.67, 13.901], [1.04, 7.47, 16.556], [9.285, 1.79, 21.82], [2.868, 3.652, 13.394], [5.226, 6.705, 20.471], [1.514, 6.517, 22.044], [1.58, 7.916, 11.403], [3.916, 8.477, 16.993], [5.667, 10.368, 14.748], [7.314, 8.498, 15.549], [6.38, 3.416, 15.903], [0.779, 8.882, 19.122], [7.634, 4.586, 19.983], [4.073, 0.922, 20.205], [4.737, 3.454, 21.044], [9.907, 9.315, 14.882], [1.384, 5.875, 20.355], [1.696, 10.117, 15.964], [5.711, 5.939, 17.818], [6.379, 1.373, 15.602], [5.296, 3.966, 12.488], [0.519, 10.223, 12.005], [2.419, 8.378, 15.558], [9.097, 6.523, 14.388], [2.839, 2.662, 15.016], [3.403, 5.988, 12.331], [9.631, 6.86, 19.298], [8.029, 0.45, 21.658]]}, "structure_after_r2SCAN": {"cell_angstrom": [10.5, 10.5, 31.0], "elements": "O O Si O O O O Si Si O O Si O O O Si O O Si Si Si O O Si O O O Si O O Si Si O O O O O Si Si O O O Si Si O O Si O O Si O O O O O O O O O Si O Si Si O O O O Si Si O O Si O Hf O Hf O Hf Hf O O Hf Hf O O O O Hf O O O O O O O Hf O Hf O Hf O Hf O O Hf O O Hf O O O Hf O Hf O O O O O Hf O O O Hf O O O O Hf Hf O Hf Hf Hf O O O Hf O O O O O Hf O Ta Ta O O Ta O Ta Ta O Ta O Ta O O O O O O Ta O O O O O O O O O O O O O Ta O O Ta O Ta O O Ta", "tags": "011101000101001110010010000011001100010010101110111010100001101011110111112211121121222211222112111112122111222222221111121112121221121222211222111111111111111111111111111111111111111111", "positions_angstrom": [[2.293, 9.936, 6.998], [7.837, 0.848, 9.864], [5.566, 8.841, 10.916], [2.733, 6.098, 9.926], [10.026, 10.475, 7.204], [1.533, 2.771, 15.984], [7.614, 9.796, 5.895], [3.198, 8.731, 6.404], [0.568, 2.601, 8.471], [2.46, 1.079, 13.944], [9.346, 1.275, 5.107], [9.06, 2.193, 13.492], [1.461, 1.271, 8.479], [9.196, 4.045, 5.238], [7.597, 1.781, 14.065], [6.722, 6.488, 9.498], [6.268, 8.636, 12.354], [6.15, 9.936, 8.05], [1.002, 10.329, 7.898], [6.646, 4.495, 11.616], [3.392, 6.002, 7.28], [3.493, 7.612, 7.557], [7.572, 5.298, 12.68], [0.441, 7.893, 5.604], [5.853, 1.203, 6.089], [0.282, 7.858, 7.245], [1.754, 5.787, 7.347], [6.083, 5.442, 6.546], [8.277, 6.268, 9.874], [5.491, 10.408, 10.448], [0.398, 6.431, 8.056], [9.341, 2.633, 6.027], [5.952, 5.502, 10.537], [3.457, 3.756, 10.78], [2.081, 8.043, 5.332], [0.166, 2.857, 6.929], [4.703, 9.292, 5.922], [2.85, 4.533, 9.51], [6.062, 10.117, 6.434], [10.09, 9.16, 5.022], [3.945, 4.396, 15.689], [6.029, 2.026, 8.549], [2.997, 7.053, 11.193], [9.2, 10.286, 5.798], [0.868, 9.506, 9.348], [1.491, 3.786, 9.08], [0.618, 9.04, 10.886], [9.614, 5.577, 7.46], [9.176, 1.849, 11.916], [3.813, 4.373, 12.238], [9.746, 2.575, 9.435], [6.267, 6.156, 7.989], [4.1, 8.194, 10.966], [4.55, 5.86, 6.079], [0.791, 3.044, 19.934], [10.116, 6.56, 5.092], [7.469, 5.895, 5.772], [5.995, 3.833, 6.55], [8.076, 2.392, 7.007], [6.363, 0.56, 9.236], [10.2, 1.276, 14.179], [9.087, 5.544, 5.883], [8.562, 2.178, 10.467], [3.85, 4.76, 8.25], [9.657, 8.286, 11.008], [9.954, 5.736, 11.918], [6.403, 8.022, 9.809], [9.606, 6.7, 10.668], [6.465, 2.39, 7.032], [7.475, 3.371, 10.786], [0.297, 6.457, 9.61], [9.106, 5.293, 13.237], [9.21, 9.03, 17.525], [0.596, 9.961, 17.345], [4.754, 0.392, 23.911], [8.246, 1.654, 25.49], [2.941, 2.885, 18.235], [8.534, 5.401, 21.803], [1.087, 6.407, 18.415], [6.492, 2.805, 25.918], [2.474, 0.123, 18.307], [5.935, 8.337, 14.232], [9.992, 4.24, 24.387], [7.583, 1.259, 19.724], [4.753, 5.642, 23.905], [9.998, 0.363, 25.864], [1.242, 0.397, 23.906], [4.748, 6.901, 25.487], [7.991, 0.808, 16.626], [5.778, 0.212, 17.574], [10.001, 8.055, 25.916], [8.249, 8.37, 24.103], [4.75, 8.369, 24.098], [4.436, 1.768, 15.96], [1.438, 8.235, 21.32], [4.746, 1.654, 25.49], [10.578, 1.301, 17.786], [4.697, 5.207, 21.762], [6.495, 9.504, 22.204], [2.344, 9.821, 20.203], [4.142, 8.713, 19.733], [1.243, 1.655, 25.488], [10.1, 4.088, 22.242], [1.242, 3.121, 24.097], [1.245, 6.905, 25.483], [3.508, 9.815, 22.085], [9.415, 3.777, 13.728], [7.606, 10.11, 18.244], [6.502, 0.364, 25.861], [4.745, 3.116, 24.095], [2.995, 5.612, 25.849], [9.998, 9.492, 24.39], [8.241, 5.647, 23.906], [2.994, 4.235, 24.384], [8.243, 3.12, 24.099], [1.237, 5.645, 23.903], [6.673, 8.192, 18.539], [3.524, 7.05, 22.144], [6.618, 4.654, 22.299], [4.186, 1.264, 18.158], [1.029, 0.603, 20.856], [2.996, 8.052, 25.915], [2.826, 4.697, 22.328], [4.41, 1.399, 21.997], [0.562, 4.652, 17.704], [6.496, 5.612, 25.863], [6.54, 1.68, 21.858], [6.496, 8.054, 25.92], [4.9, 8.392, 21.562], [6.501, 9.487, 24.392], [8.254, 0.397, 23.908], [9.898, 8.231, 20.718], [7.746, 6.46, 18.852], [6.494, 4.239, 24.389], [8.56, 9.672, 20.081], [9.993, 2.806, 25.916], [2.996, 0.363, 25.857], [8.247, 6.902, 25.491], [2.994, 2.804, 25.915], [10.156, 6.712, 22.131], [9.533, 9.528, 22.284], [1.248, 8.372, 24.093], [9.992, 5.613, 25.859], [2.999, 9.488, 24.39], [8.56, 6.5, 17.02], [0.786, 2.324, 21.614], [4.683, 7.359, 18.42], [4.037, 7.858, 14.328], [3.146, 6.352, 18.501], [1.132, 2.9, 17.983], [2.616, 2.14, 22.208], [5.663, 4.928, 16.068], [6.614, 2.9, 20.155], [7.997, 7.079, 20.863], [0.987, 10.392, 13.92], [5.701, 2.761, 18.608], [9.247, 7.752, 15.773], [6.113, 6.27, 14.924], [1.612, 8.524, 13.868], [1.197, 7.358, 16.531], [9.43, 1.65, 21.811], [2.943, 3.626, 13.364], [5.374, 6.58, 20.449], [1.626, 6.388, 21.984], [1.659, 7.906, 11.379], [4.125, 8.187, 16.876], [5.841, 10.27, 14.776], [7.718, 8.446, 15.178], [6.604, 3.361, 15.879], [0.902, 8.724, 19.012], [7.757, 4.484, 19.931], [4.177, 0.796, 20.136], [4.85, 3.323, 20.994], [10.309, 9.441, 15.376], [1.49, 5.707, 20.318], [2.162, 10.001, 15.884], [5.865, 5.79, 17.826], [6.541, 1.295, 15.61], [5.376, 3.982, 12.501], [0.668, 10.202, 12.042], [2.588, 8.23, 15.43], [9.433, 6.405, 14.385], [3.036, 2.643, 14.976], [3.456, 5.965, 12.329], [9.763, 6.683, 19.273], [8.146, 0.334, 21.63]]}, "run_times": ["melt and quench of 2 cells with the learned potential PET-MAD, 64 runs (186 atoms): 2,757 to 5,511 s each on 4 vCPUs (AMD EPYC, Intel Xeon).", "r²SCAN relaxation, 128 runs (186 atoms): 140 to 1,916 s each on 16 vCPUs (AMD EPYC, Intel Xeon).", "HSE06 single point, 4 runs (186 atoms): 699 to 1,373 s each on 16 vCPUs (AMD EPYC, Intel Xeon)."]}